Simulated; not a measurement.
{"formula": "CsYbS2", "space_group": "R-3m", "property": "magnetic moments under pressure", "method": {"name": "r²SCAN+rVV10, from cells of slightly less and more volume with the shape and atoms relaxed, at 0 K", "program": "dft", "known_error": "In our tests of r²SCAN on three strongly magnetic metals, the net moment's fall with pressure was within 12% of the measured one in two of them, but three times too small in YFe₂, and in 29 crystals whose d ln m/d ln V was 1 or more, another meta-GGA found no magnetic order in half, and typically differed by a factor of two in the rest."}, "notes": ["The values leave out spin–orbit coupling.", "The remaining notes are on the crystal's structure and ground state.", "r²SCAN binds trivalent Yb too weakly, by about 0.6 eV for each Yb atom beyond its usual error, and divalent YbCl₂ by 0.4, in our tests against measurement. It also puts Yb's filled 4f levels too high, which narrows the gap of a compound of divalent Yb or closes it.", "r²SCAN+rVV10 can give a metal moments that are too large, or that the real one lacks, and can choose the wrong order."], "caution": "The crystal's structure or ground state is in some doubt; see the notes after the results.", "values": {"log_moment_slope_with_log_volume": -0.11, "hydrostatic_bulk_modulus_GPa": 45.1}, "structure": {"cell": {"a": 4.036, "c": 23.775}, "sites": [["Cs", "3a", 0, 0, 0], ["Yb", "3b", 0, 0, 0.5], ["S", "6c", 0, 0, 0.2262]], "relaxed_in": "r²SCAN+rVV10", "starting_structure": "a calculated one from the Materials Project"}, "ground_state": {"method": "r²SCAN+rVV10", "program": "dft", "energy_above_hull_meV_per_atom": 0, "magnetic_order": "antiferromagnetic"}, "notes_on_the_results": {"notes": ["With 2% less and more volume (steps of 0.02 in ln V), and the shape and atoms relaxed, in the same magnetic order, the pressure changes by +0.94 and −0.86 GPa, which is a bulk modulus of 45.1 GPa. Each 1% of volume changes a by 0.36% and c by 0.27%.", "The integral of the spin density's size, which is 0.22 μB per atom, changes by +0.22% when squeezed and by −0.23% when stretched, so d ln m/d ln V is −0.11.", "The remaining notes are on the crystal's structure and ground state.", "With an open 4f shell on Yb, the crystal may really have a gap: in our tests r²SCAN left none in NaYbS₂, to which HSE06 gave 2.2 eV."]}, "run_times": {"this_property": ["r²SCAN+rVV10 relaxation in a fixed cell, 7 runs (8 atoms, 432 k-points, spin-polarised): from 68 s (1 step) to 4.0 min (4 steps) on 16 vCPUs (AMD EPYC), summing to 17 min."]}}